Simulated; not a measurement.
{"formula": "Y2SnTe", "space_group": "P4/mmm", "property": "electric field gradients and quadrupole couplings", "method": {"name": "r²SCAN+rVV10", "program": "dft", "known_error": "In our tests on 74 crystals, 83 quadrupole couplings of various elements lay typically 10% from the measured ones, and within 25% four times in five, though small ones can be far off."}, "notes": ["The gradients are for atoms at rest. Vzz is the tensor's principal value of largest size. A site's number counts its element's sites in the structure's order.", "Spin–orbit coupling is left out, which can move the gradients at and beside Sn and Te. In our tests it moved some heavy elements' by next to nothing, and Bi's in Bi₂Se₃ by over half."], "caution": "Some of these results are doubtful; see the notes after them.", "structure": {"cell": {"a": 4.374, "c": 6.158}, "sites": [["Y", "1a", 0, 0, 0], ["Y", "1d", 0.5, 0.5, 0.5], ["Sn", "1b", 0, 0, 0.5], ["Te", "1c", 0.5, 0.5, 0]], "relaxed_in": "r²SCAN+rVV10", "starting_structure": "a calculated one, made by putting other elements into a structure from the Materials Project or the Crystallography Open Database and relaxing it with the learned potential PET-OMat"}, "values": {"sites": {"Y1": {"Vzz_1e21_V_per_m2": -7.03, "asymmetry": 0.0}, "Y2": {"Vzz_1e21_V_per_m2": 5.13, "asymmetry": 0.0}, "Sn": {"Vzz_1e21_V_per_m2": -1.57, "asymmetry": 0.0, "Vzz_axis": "along c (towards a neighbouring Y)"}, "Te": {"Vzz_1e21_V_per_m2": -5.09, "asymmetry": 0.0}}}, "ground_state": {"method": "r²SCAN+rVV10", "program": "dft", "energy_above_hull_meV_per_atom": 19, "magnetic_order": "none"}, "notes_on_the_results": {"notes": ["By Löwdin's projections, Sn's p orbital along the axis of Vzz holds 1.14 electrons, and the two across it 1.10 each on average. These counts move charge from anions to cations, so they compare only between sites with like neighbours, and to about 0.03 electron. In our tests an imbalance of under 0.2 electron followed the gradient poorly.", "At Y1, Y2 and Te, a coarser mesh of k-points may change the gradient by up to a quarter, or by 0.04 × 10²¹ V/m² where it is small.", "The remaining notes are on the crystal's structure and ground state.", "The crystal lies 19 meV per atom above another structure of this formula, one from Alexandria in space group I4_1/amd."]}, "run_times": {"this_property": ["r²SCAN+rVV10 single point with electric field gradients, 2 runs (4 atoms): 11 s (8,424 k-points) and 18 s (3,380 k-points) on 16 vCPUs (Intel Xeon).", "r²SCAN+rVV10 single point (4 atoms, 1,792 k-points): 19 s on 4 vCPUs (Intel Xeon).", "Together these used 9.0 vCPU-minutes."]}}